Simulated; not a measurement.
{"formula": "V2CAs", "space_group": "P6_3/mmc", "property": "relaxed structure and ground state", "method": {"name": "LDA", "program": "dft", "in_general": "The crystal is relaxed with density functional theory in a plane-wave PAW code, using LDA, the local density approximation, with spin. DFT starts from a learned potential's guess (PET-MAD or PET-OMat) where that lies near the starting structure, and from the starting structure too where the guess goes far. A few collinear magnetic orders are tried wherever a moment survives, and the relaxation keeps the starting symmetry unless such an order lowers it. All this is at 0 K, for perfectly ordered crystals, without zero-point energy, spin–orbit coupling, a Hubbard U or long-range dispersion forces.", "caveats": ["Its PAW files were made for PBE, and in tests two programs' LDA formation energies typically differed by 0.01 eV per atom, and by 0.02 in oxides."]}, "values": {"volume_Å3_per_atom": 11.26, "density_g_per_cm3": 6.96, "formation_energy_eV_per_atom": -0.646, "band_gap_eV": 0.0, "magnetic_order": "none"}, "structure": {"cell": {"a": 3.049, "c": 11.188}, "sites": [["V", "4f", "1/3", "2/3", 0.5915], ["C", "2a", 0, 0, 0], ["As", "2c", "1/3", "2/3", 0.25]], "relaxed_in": "LDA", "starting_structure": "a calculated one from the Materials Project", "before_relaxation": {"space_group": "P6_3/mmc", "cell": {"a": 3.114, "c": 11.252}, "sites": [["V", "4f", "1/3", "2/3", 0.5919], ["C", "2a", 0, 0, 0], ["As", "2c", "1/3", "2/3", 0.25]]}}, "notes_on_the_results": {"notes": ["Relaxed V₂CAs: space group P6_3/mmc, 8 atoms in the primitive cell, 11.26 Å³ per atom, 6.96 g/cm³", "Neighbours: V has 3 C at 2.04 Å, 3 As at 2.50 Å and 9 V (3 at 2.70 and 6 at 3.05 Å) [VC₃As₃ octahedron, angles 75 to 97°]. C has 6 V at 2.04 Å. As has 6 V at 2.50 Å.", "Formation energy: −0.646 eV per atom, from bcc V (space group Im-3m), graphite (space group P6_3/mmc) and grey As (space group R-3m).", "Magnetism: no moments. No lower state came from starting with parallel or opposed spins.", "Band gap (LDA): none, so it is a metal. The density of states at the Fermi level, averaged over about 0.1 eV, is 0.64 per eV per atom."]}, "run_times": {"this_calculation": ["LDA single point, 11 runs: from 4 s (8 atoms, 128 k-points, spin-polarised) to 15 s (8 atoms, 576 k-points, spin-polarised, light settings) on 4 vCPUs (AMD EPYC), summing to 87 s.", "LDA relaxation (8 atoms, 576 k-points, 6 steps): 11 s on 4 vCPUs (AMD EPYC).", "LDA single point with band energies (8 atoms, 676 k-points, bands at 204 k-points): 24 s on 4 vCPUs (AMD EPYC).", "Together these used 8.1 vCPU-minutes."]}}